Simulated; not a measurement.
{"formula": "Cs2Ru(NO)(C2O4)Cl3", "space_group": "P-1", "property": "Mössbauer parameters", "of": {"nucleus": "99Ru"}, "method": {"name": "r²SCAN", "program": "dft", "known_error": "In our tests its isomer shifts missed 11 measured ones by 0.06 mm/s on average, of a range of 1.9."}, "notes": ["The parameters are for atoms at rest. Velocities are for the γ ray of 89.4 keV. The coupling is eQVzz, for the excited level's tabulated quadrupole moment Q of +231 mb (Stone, IAEA, INDC(NDS)-0833, 2021).", "The isomer shift is against Ru metal, from the density at the nucleus by a straight line that is fitted to the measured shifts of 11 sites. Four of those are complex ions, which we calculated in salts of our own choice. We haven't compared this nucleus's calculated couplings with measured ones.", "The remaining notes are on the crystal's structure and ground state.", "The gap in r²SCAN is typically 20 to 30% too narrow, by our tests."], "values": {"sites": {"Ru": {"isomer_shift_mm_per_s": -0.29, "quadrupole_coupling_mm_per_s": 0.26, "Vzz_1e21_V_per_m2": 3.31, "asymmetry": 0.64, "Vzz_axis": "towards a neighbouring N"}}}, "structure": {"cell": {"a": 6.938, "b": 7.376, "c": 12.84, "alpha": 87.81, "beta": 80.33, "gamma": 67.52}, "sites": [["Cs", "2i", 0.0676, 0.1687, 0.1447], ["Cs", "2i", 0.1865, 0.6464, 0.4145], ["Ru", "2i", 0.3081, 0.1943, 0.7937], ["C", "2i", 0.3812, 0.0769, 0.3599], ["C", "2i", 0.4034, 0.9217, 0.6237], ["O", "2i", 0.2141, 0.1931, 0.4073], ["O", "2i", 0.2414, 0.0427, 0.6864], ["O", "2i", 0.3941, 0.8141, 0.5569], ["O", "2i", 0.3948, 0.9447, 0.2922], ["O", "2i", 0.4356, 0.4219, 0.9233], ["N", "2i", 0.3813, 0.3263, 0.8763], ["Cl", "2i", 0.0552, 0.6805, 0.1288], ["Cl", "2i", 0.2449, 0.4538, 0.672], ["Cl", "2i", 0.3786, 0.908, 0.8979]], "relaxed_in": "r²SCAN", "starting_structure": "a measured one from the Crystallography Open Database"}, "ground_state": {"method": "r²SCAN", "program": "dft", "energy_above_hull_meV_per_atom": 107, "magnetic_order": "none"}, "notes_on_the_results": {"notes": ["By Löwdin's projections, Ru's d orbitals hold 6.58 electrons, and dxy + dx²−y² − (dxz + dyz)/2 − dz² is +0.53, with z along the axis of Vzz. These counts move charge from anions to cations, so they compare only between sites with like neighbours, and to about 0.03 electron. A positive imbalance makes Vzz more positive, but uneven p orbitals, which aren't counted, often outweigh it."]}, "run_times": {"this_property": ["r²SCAN single point with electric field gradients (28 atoms, 80 k-points): 29 s on 16 vCPUs (AMD EPYC).", "r²SCAN single point (28 atoms, 80 k-points): 42 s on 16 vCPUs (AMD EPYC).", "Together these used 19 vCPU-minutes."]}}